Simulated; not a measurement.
{"formula": "Cs2Cu2P6O18·8H2O", "space_group": "P-1", "property": "refractive index and optical absorption", "method": {"name": "r²SCAN by independent particles, moved to HSE06's gap, without excitons, local fields, phonons or spin–orbit coupling", "program": "dft", "known_error": "We have no test on magnets, and in our tests on 54 other crystals with direct gaps over 1.2 eV, it missed the refractive index measured below the gap by 3% on average."}, "notes": ["The onsets share the error of HSE06's gap. In our tests on nine magnetic oxides of copper, HSE06's gap was always wider than the measured one, by 1.4 eV on average.", "Coordinates of k are in the reciprocal axes of the conventional cell.", "The remaining notes are on the crystal's structure and ground state.", "r²SCAN can choose the wrong magnetic order, or give one to a crystal that really has none."], "caution": "Some of these results are doubtful; see the notes after them.", "values": {"refractive_index_at_long_wavelengths": 1.5, "electronic_permittivity": 2.25, "refractive_index_at_589_nm": 1.51, "refractive_index_at_589_nm_by_polarisation": {"at 46° from b": 1.49, "along c": 1.5, "at 27° from a": 1.53}, "birefringence_at_long_wavelengths": 0.041, "birefringence_at_589_nm": 0.042, "abbe_number": 91, "onset_of_direct_absorption_at_1_per_μm_eV": 6.23, "onset_above_band_gap_eV": 1.62, "onset_of_direct_absorption_at_10_per_μm_eV": 9.95, "direct_absorption_at_589_nm_per_μm": 0, "efficiency_of_an_ideal_solar_cell_0.5_μm_thick_by_direct_absorption_percent": 0.0}, "structure": {"cell": {"a": 7.557, "b": 8.606, "c": 9.801, "alpha": 101.9, "beta": 91.07, "gamma": 106.34}, "sites": [["Cs", "2i", 0.2251, 0.4139, 0.8293], ["Cu", "1a", 0, 0, 0], ["Cu", "1h", 0.5, 0.5, 0.5], ["H", "2i", 0.0342, 0.9021, 0.7453], ["H", "2i", 0.1147, 1.0027, 0.2408], ["H", "2i", 0.1641, 0.7779, 0.0378], ["H", "2i", 0.1781, 0.3106, 0.4586], ["H", "2i", 0.2558, 0.8808, 0.9248], ["H", "2i", 0.3094, 0.197, 0.4369], ["H", "2i", 0.3211, 0.3085, 0.1411], ["H", "2i", 0.3959, 0.1622, 0.0744], ["P", "2i", 0.2216, 0.7264, 0.5543], ["P", "2i", 0.3019, 0.6511, 0.2589], ["P", "2i", 0.4908, 1.0016, 0.2827], ["O", "2i", 0.0091, 0.0023, 0.7999], ["O", "2i", 0.0443, 0.721, 0.6188], ["O", "2i", 0.1386, 0.8371, 0.967], ["O", "2i", 0.1812, 0.6938, 0.3886], ["O", "2i", 0.1875, 0.6401, 0.1302], ["O", "2i", 0.2947, 0.3001, 0.4968], ["O", "2i", 0.3116, 0.2238, 0.0559], ["O", "2i", 0.3116, 0.0312, 0.3235], ["O", "2i", 0.3307, 0.6179, 0.5918], ["O", "2i", 0.3544, 0.9138, 0.5884], ["O", "2i", 0.3743, 0.5111, 0.2735], ["O", "2i", 0.4395, 0.9534, 0.8487], ["O", "2i", 0.4801, 0.8126, 0.2829]], "relaxed_in": "r²SCAN", "starting_structure": "a measured one from the Crystallography Open Database"}, "ground_state": {"method": "r²SCAN", "program": "dft", "energy_above_hull_meV_per_atom": 28, "magnetic_order": "ferromagnetic", "kind_of_order_is_decided_in_this_method": false}, "notes_on_the_results": {"notes": ["Every transition is moved up by 2.97 eV, which makes the least direct gap 4.61 eV, as in HSE06. That is also its band gap.", "The transition across r²SCAN's least direct gap, at the zone-boundary point k = (0.5, −0.5, 0), is forbidden or nearly so: its Kane energy 2|p|²/m is under 0.01 eV. No transition at that point up to 3.0 eV higher has a mean Kane energy of 1 eV.", "Direct absorption that is under 1 per μm, but can still matter in a thick piece, begins at the least direct gap of 4.61 eV.", "Some polarisation reaches 1 per μm at 4.73 eV, but from 4.78 to 5.98 eV none does, and only at 6.38 eV do they all. The first polarisation lies at 37° from b and the last at 12° from c, 45° apart. In between, the strongest absorption falls back to 0.00 per μm, at 5.06 eV.", "Up to 12 eV, the mean ε₂, smoothed by 0.1 eV, has peaks of 0.28 at 7.3 eV and 0.21 at 8.0 eV.", "The shift exceeds the gap that it corrects, so the strength of the absorption near the edge is uncertain. Where that absorption is strong, the index is uncertain too, even at long wavelengths. In a magnet one shift for all transitions is crude, and those within an ion's own shell, which colour many such crystals, are missing.", "A weaker band lies below the main absorption, and the onset at 1 per μm may be either's.", "The remaining notes are on the crystal's structure and ground state.", "The magnetic order is undecided, since the lowest states are too close to rank with confidence.", "The gap depends on the order: in r²SCAN and on the same k-points, another state, with opposed spins and no net moment, has a gap that is 0.07 eV wider.", "Without a U, the gap in r²SCAN of a compound with moments on an open d shell can be several times too narrow."]}, "run_times": {"this_property": ["HSE06 single point with band energies (52 atoms, 18 k-points, bands at 6 k-points, spin-polarised): 93 s on 32 vCPUs (AMD EPYC).", "r²SCAN single point with independent-particle optics, 2 runs (52 atoms, 72 k-points, spin-polarised): 1.9 min (1 k-point for the optics, 70 empty bands) and 28 min (137 empty bands, k·p interpolation between the k-points) on 16 vCPUs (AMD EPYC).", "Together these used 8.9 vCPU-hours."]}}